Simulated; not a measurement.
{"material": "amorphous SiO₂/largely crystalline HfO₂ with an oxide layer of 75% Mo and 25% Ta", "family": "dipole layers between amorphous silica and largely crystalline hafnia", "design": {"dopant": "Ta", "codopant": "Mo", "share": 75}, "added_cations_1e14_per_cm2": {"Mo": 5.44, "Ta": 1.81}, "method": "Learned potentials made this structure. NEP89 quenched the two films, and PET-MAD relaxed them, and then, with every mass set to 25 u, melted the middle of the stack at 5000 K, held it at 3200 K for 4.5 ps, cooled it to 1400 K in 9 ps and then to 100 K, and relaxed it. r²SCAN at 500 eV (PAW, Γ point, dipole correction) then relaxed it for up to 12 steps, towards 0.12 eV/Å. Atoms tagged 0 stayed where the potentials put them, and those tagged 2 moved as one body. The undoped stacks' and crystalline oxides' values were calculated beforehand in the DFT code, with the same PAW files. A threshold shift is the vacuum step of a blank, which is the same stack with a layer of HfO₂, less this stack's.", "check_against_measurements": "This method missed its check: for six elements, differences between mean shifts were 0.32 V off, where 0.25 was allowed and predicting no change gives 0.44. That supports a large change's direction, and not its size. The other quantities are unchecked. No measured shift was compared for Mo.", "limits": "There is no silicon channel, gate metal or fixed charge, and the layer was put at the interface by hand. The potentials have no explicit long-range electrostatics. PET-MAD's energies favour large dipoles more than r²SCAN's do, so it probably exaggerates differences between layers. The slab's free faces can set its gap. The melt's height is fixed by an assumed volume for each oxide, which the added thickness mostly repeats.", "note": "This is one small glass. Its step scatters from glass to glass by 0.6 to 1.2 V, depending on the layer, so only the mean of many is a prediction. A state's shares are as the DFT code divides it among the atoms, and another division would give other shares.", "zero_of_the_shifts": "The blank only adds HfO₂ to HfO₂, which should shift nothing, yet its vacuum step lies 0.26 ± 0.05 V from that of the stack with no layer, for an unknown cause. So the zero of these shifts is unsure by about that much, and those from the blank were mostly more negative than the measured ones.", "threshold_shift_of_all_cells_V": {"mean": -0.42, "standard_error": 0.08, "cells": 127, "mean_from_the_stack_with_no_layer": -0.156}, "r2SCAN": {"vacuum_step_hafnia_less_silica_eV": -2.385, "slab_gap_eV": 1.64, "highest_filled_state_shares": {"O": 0.96, "Si": 0.04, "Hf": 0.0, "Mo": 0.0, "Ta": 0.0}, "lowest_empty_state_shares": {"O": 0.38, "Si": 0.0, "Hf": 0.04, "Mo": 0.58, "Ta": 0.0}, "threshold_shift_V": 0.814, "largest_force_left_eV_per_angstrom": 0.072, "dopants": {"Mo": {"effective_coordination_number": 4.17, "oxygen_bond_angstrom": 1.805, "share_of_its_oxygens_on_Si": 0.04, "share_of_its_oxygens_on_Hf": 0.65}, "Ta": {"effective_coordination_number": 4.55, "oxygen_bond_angstrom": 1.906, "share_of_its_oxygens_on_Si": 0.0, "share_of_its_oxygens_on_Hf": 0.7}}, "Si_O_Si_bridges": 47, "oxygens_on_one_Si": 2, "O_O_bonds": 0}, "structure_from_the_learned_potentials": {"cell_angstrom": [10.5, 10.5, 31.0], "elements": "O Si Si O O Si Si O O Si O O O O O O Si Si O O O O O Si O O O O O Si O O Si Si Si O O O O O Si O Si O O Si O Si O O O O O O Si Si Si O Si O Si O O O O O Si Si Si O O O O O O O Hf O O Hf Hf O Hf O Hf O O Hf O O O Hf O O Hf O Hf O O Hf O O O O Hf O O O Hf Hf O O O Hf O Hf O Hf O O O Hf O Hf O Hf O O O Hf O O Hf O O Hf O Hf O O O Hf O O O Mo Mo O O O O O O Ta Ta O O O O O O O O O O O O O Mo Mo O O Mo Mo O", "tags": "0111011010010010000011001111000001011000110100110100011000110100110110001221211212112121121222211112112222122112222121112112211212111221221121221111111111111111111111111111111", "positions_angstrom": [[3.617, 1.126, 7.557], [0.377, 0.73, 11.772], [7.963, 0.772, 11.977], [8.014, 0.95, 10.364], [2.63, 7.328, 5.731], [6.98, 5.838, 11.835], [3.212, 1.566, 11.686], [6.095, 4.151, 5.968], [7.101, 7.104, 12.838], [1.507, 3.139, 6.353], [9.418, 0.23, 6.185], [1.871, 8.397, 10.068], [2.141, 4.634, 6.114], [0.182, 6.115, 6.176], [6.113, 2.934, 10.332], [10.441, 2.784, 6.021], [6.279, 2.517, 6.158], [1.749, 6.162, 6.507], [7.219, 9.412, 7.036], [8.988, 1.961, 8.107], [5.404, 9.048, 13.564], [9.476, 1.077, 12.541], [2.459, 2.173, 5.457], [8.832, 9.543, 7.137], [6.475, 4.423, 12.467], [4.576, 8.427, 11.182], [9.468, 8.282, 10.54], [2.914, 8.362, 13.239], [9.32, 8.074, 6.741], [2.61, 7.685, 8.826], [4.846, 8.746, 6.498], [6.202, 2.205, 7.757], [6.778, 5.261, 6.958], [6.96, 8.652, 13.325], [9.443, 6.507, 7.112], [0.103, 1.092, 10.192], [6.841, 1.804, 12.555], [1.699, 2.822, 7.948], [9.465, 6.393, 8.744], [7.808, 2.2, 5.706], [0.563, 8.3, 11.027], [5.901, 6.204, 10.7], [3.26, 8.761, 6.274], [0.452, 6.628, 11.19], [5.09, 1.649, 5.441], [9.194, 1.832, 6.483], [3.014, 1.635, 10.072], [4.137, 9.145, 12.548], [9.324, 9.931, 8.636], [8.425, 5.698, 11.091], [3.969, 6.852, 9.14], [2.619, 8.9, 7.752], [6.53, 4.688, 8.458], [0.678, 9.626, 11.953], [5.901, 2.986, 11.93], [3.077, 2.262, 8.584], [6.088, 8.315, 7.404], [6.265, 6.781, 6.913], [9.504, 6.644, 10.354], [1.68, 1.573, 12.274], [3.602, 1.123, 5.926], [4.295, 2.703, 12.191], [8.343, 5.433, 6.614], [1.749, 6.509, 8.114], [7.561, 9.74, 12.295], [0.316, 2.843, 14.789], [5.746, 3.326, 8.835], [9.242, 0.893, 9.321], [5.143, 7.448, 10.069], [5.972, 8.356, 9.036], [3.092, 10.142, 5.424], [4.138, 3.494, 8.685], [3.706, 6.667, 16.474], [0.268, 7.871, 23.553], [0.317, 9.622, 25.508], [3.286, 9.915, 18.37], [1.683, 9.621, 24.033], [1.277, 9.659, 21.881], [1.836, 7.896, 20.142], [6.932, 2.614, 24.051], [0.116, 7.808, 21.332], [5.52, 0.869, 23.563], [2.654, 9.919, 20.278], [5.79, 9.749, 16.742], [9.523, 4.365, 25.143], [9.425, 6.11, 21.606], [8.375, 9.618, 25.573], [10.12, 4.137, 21.62], [6.585, 7.04, 17.234], [8.043, 4.364, 23.764], [6.087, 5.372, 19.549], [6.931, 6.115, 24.051], [3.118, 9.619, 25.567], [8.377, 6.118, 25.573], [1.682, 2.62, 24.03], [9.307, 9.718, 21.213], [5.506, 7.929, 21.433], [9.188, 1.36, 19.684], [6.305, 2.637, 21.93], [6.935, 9.616, 24.046], [1.305, 0.897, 19.914], [6.727, 9.613, 21.95], [5.561, 2.614, 25.523], [5.516, 4.364, 23.565], [1.681, 6.121, 24.032], [2.798, 7.871, 23.749], [1.464, 6.053, 21.731], [8.046, 7.866, 23.759], [9.522, 7.867, 25.143], [2.386, 2.727, 20.046], [6.766, 6.124, 21.849], [5.517, 7.86, 23.564], [8.376, 2.614, 25.576], [9.524, 0.868, 25.142], [5.562, 6.112, 25.523], [4.928, 6.306, 17.964], [0.266, 4.369, 23.551], [5.501, 0.828, 21.451], [8.442, 4.127, 20.288], [9.796, 5.262, 15.18], [0.319, 2.62, 25.508], [1.744, 2.579, 16.448], [4.328, 7.477, 19.665], [4.265, 4.368, 25.145], [5.561, 9.616, 25.514], [7.418, 8.677, 16.621], [2.95, 5.542, 18.914], [2.8, 0.868, 23.747], [3.675, 1.257, 20.734], [4.265, 7.867, 25.145], [3.503, 4.231, 20.924], [9.378, 7.729, 19.734], [10.448, 1.008, 21.472], [2.796, 4.373, 23.749], [0.318, 6.118, 25.509], [8.059, 6.123, 20.033], [0.271, 0.874, 23.551], [4.266, 0.867, 25.143], [6.938, 8.096, 19.902], [1.34, 2.639, 21.922], [8.048, 0.867, 23.756], [5.492, 4.422, 21.32], [3.119, 2.619, 25.56], [3.119, 6.121, 25.564], [9.364, 7.75, 16.671], [2.926, 6.288, 20.468], [9.865, 6.074, 16.811], [4.288, 6.178, 13.926], [2.705, 0.995, 15.901], [3.852, 0.175, 12.172], [7.724, 8.784, 14.724], [5.194, 4.414, 17.133], [8.892, 5.254, 18.141], [9.276, 2.981, 18.801], [3.951, 10.271, 16.683], [1.09, 4.348, 12.633], [10.421, 2.681, 17.382], [3.393, 8.917, 15.629], [7.543, 2.817, 17.807], [5.061, 1.617, 17.017], [0.421, 3.657, 19.792], [8.408, 9.72, 18.183], [9.267, 2.467, 22.095], [4.234, 9.489, 21.478], [2.422, 4.092, 15.295], [0.957, 6.016, 17.342], [6.678, 0.353, 19.799], [4.225, 6.316, 21.818], [5.745, 2.934, 17.917], [0.905, 4.437, 14.294], [2.732, 2.843, 18.128], [5.348, 2.836, 19.623], [3.161, 7.133, 14.732], [8.005, 9.635, 19.885], [1.537, 6.419, 14.577]]}, "structure_after_r2SCAN": {"cell_angstrom": [10.5, 10.5, 31.0], "elements": "O Si Si O O Si Si O O Si O O O O O O Si Si O O O O O Si O O O O O Si O O Si Si Si O O O O O Si O Si O O Si O Si O O O O O O Si Si Si O Si O Si O O O O O Si Si Si O O O O O O O Hf O O Hf Hf O Hf O Hf O O Hf O O O Hf O O Hf O Hf O O Hf O O O O Hf O O O Hf Hf O O O Hf O Hf O Hf O O O Hf O Hf O Hf O O O Hf O O Hf O O Hf O Hf O O O Hf O O O Mo Mo O O O O O O Ta Ta O O O O O O O O O O O O O Mo Mo O O Mo Mo O", "tags": "0111011010010010000011001111000001011000110100110100011000110100110110001221211212112121121222211112112222122112222121112112211212111221221121221111111111111111111111111111111", "positions_angstrom": [[3.617, 1.126, 7.557], [0.396, 0.73, 11.765], [8.001, 0.755, 12.021], [8.032, 0.89, 10.403], [2.63, 7.328, 5.731], [6.98, 5.838, 11.836], [3.23, 1.535, 11.676], [6.095, 4.151, 5.968], [7.084, 7.094, 12.858], [1.507, 3.139, 6.353], [9.418, 0.23, 6.185], [1.869, 8.4, 10.069], [2.141, 4.634, 6.114], [0.182, 6.115, 6.176], [6.13, 2.922, 10.329], [10.441, 2.784, 6.021], [6.279, 2.517, 6.158], [1.749, 6.162, 6.507], [7.219, 9.412, 7.036], [8.988, 1.961, 8.107], [5.423, 9.061, 13.607], [9.514, 1.096, 12.561], [2.459, 2.173, 5.457], [8.832, 9.543, 7.137], [6.471, 4.418, 12.463], [4.573, 8.365, 11.238], [9.46, 8.284, 10.537], [2.972, 8.34, 13.381], [9.32, 8.074, 6.741], [2.61, 7.685, 8.826], [4.846, 8.746, 6.498], [6.202, 2.205, 7.757], [6.778, 5.261, 6.958], [6.974, 8.619, 13.418], [9.443, 6.507, 7.112], [0.106, 1.086, 10.191], [6.873, 1.801, 12.566], [1.699, 2.822, 7.948], [9.465, 6.393, 8.744], [7.808, 2.2, 5.706], [0.554, 8.304, 11.014], [5.918, 6.204, 10.689], [3.26, 8.761, 6.274], [0.452, 6.634, 11.19], [5.09, 1.649, 5.441], [9.194, 1.832, 6.483], [3.036, 1.612, 10.067], [4.153, 9.114, 12.594], [9.324, 9.931, 8.636], [8.431, 5.711, 11.11], [3.969, 6.852, 9.14], [2.619, 8.9, 7.752], [6.53, 4.688, 8.458], [0.685, 9.621, 11.958], [5.921, 2.966, 11.924], [3.077, 2.262, 8.584], [6.088, 8.315, 7.404], [6.265, 6.781, 6.913], [9.508, 6.643, 10.349], [1.697, 1.578, 12.265], [3.602, 1.123, 5.926], [4.324, 2.655, 12.199], [8.343, 5.433, 6.614], [1.749, 6.509, 8.114], [7.647, 9.738, 12.464], [0.371, 2.824, 15.018], [5.746, 3.326, 8.835], [9.239, 0.888, 9.323], [5.144, 7.446, 10.07], [5.972, 8.356, 9.036], [3.092, 10.142, 5.424], [4.138, 3.494, 8.685], [3.743, 6.746, 16.717], [0.216, 7.785, 23.85], [0.265, 9.536, 25.805], [3.278, 9.824, 18.628], [1.63, 9.534, 24.33], [1.246, 9.576, 22.166], [1.799, 7.804, 20.428], [6.879, 2.527, 24.348], [0.082, 7.729, 21.616], [5.468, 0.782, 23.86], [2.643, 9.838, 20.542], [5.761, 9.733, 16.88], [9.471, 4.278, 25.44], [9.387, 6.041, 21.904], [8.323, 9.532, 25.87], [10.081, 4.064, 21.911], [6.556, 7.068, 17.551], [7.991, 4.277, 24.062], [6.063, 5.346, 19.846], [6.879, 6.028, 24.348], [3.066, 9.532, 25.864], [8.325, 6.032, 25.87], [1.63, 2.533, 24.327], [9.259, 9.66, 21.485], [5.472, 7.84, 21.732], [9.212, 1.312, 19.93], [6.257, 2.553, 22.234], [6.882, 9.529, 24.344], [1.296, 0.815, 20.205], [6.694, 9.518, 22.244], [5.509, 2.528, 25.821], [5.464, 4.277, 23.862], [1.629, 6.034, 24.33], [2.745, 7.785, 24.046], [1.428, 5.978, 22.014], [7.994, 7.779, 24.057], [9.469, 7.78, 25.44], [2.354, 2.655, 20.333], [6.726, 6.037, 22.154], [5.465, 7.773, 23.861], [8.324, 2.527, 25.874], [9.471, 0.781, 25.439], [5.51, 6.026, 25.821], [4.889, 6.281, 18.214], [0.214, 4.283, 23.848], [5.464, 0.744, 21.746], [8.426, 4.063, 20.563], [9.819, 5.256, 15.481], [0.266, 2.534, 25.806], [1.746, 2.583, 16.72], [4.292, 7.416, 19.973], [4.212, 4.282, 25.442], [5.509, 9.53, 25.811], [7.38, 8.651, 16.796], [2.93, 5.492, 19.189], [2.748, 0.782, 24.044], [3.668, 1.178, 20.982], [4.213, 7.781, 25.442], [3.467, 4.173, 21.203], [9.346, 7.666, 20.03], [10.42, 0.926, 21.749], [2.744, 4.286, 24.046], [0.265, 6.032, 25.806], [8.033, 6.053, 20.312], [0.219, 0.787, 23.848], [4.214, 0.78, 25.441], [6.896, 8.003, 20.206], [1.309, 2.559, 22.217], [7.996, 0.78, 24.054], [5.464, 4.348, 21.598], [3.067, 2.533, 25.857], [3.067, 6.035, 25.861], [9.33, 7.757, 16.912], [2.898, 6.218, 20.757], [9.858, 6.096, 17.104], [4.358, 6.203, 14.205], [2.739, 1.023, 16.172], [3.825, 0.124, 12.173], [7.644, 8.63, 14.881], [5.177, 4.388, 17.424], [8.882, 5.262, 18.42], [9.273, 2.934, 19.076], [3.922, 10.25, 16.94], [1.104, 4.414, 12.928], [10.416, 2.696, 17.644], [3.32, 8.96, 15.818], [7.541, 2.796, 18.09], [5.051, 1.565, 17.387], [0.413, 3.61, 20.09], [8.323, 9.622, 18.472], [9.238, 2.385, 22.372], [4.208, 9.414, 21.768], [2.416, 4.118, 15.638], [0.951, 6.108, 17.632], [6.651, 0.29, 20.105], [4.172, 6.233, 22.115], [5.743, 2.915, 18.217], [0.913, 4.452, 14.588], [2.701, 2.819, 18.427], [5.346, 2.834, 19.924], [3.198, 7.181, 14.929], [7.942, 9.536, 20.174], [1.592, 6.431, 14.823]]}, "run_times": ["melt and quench of 2 cells with the learned potential PET-MAD, 64 runs (175 atoms): 2,414 to 6,155 s each on 4 vCPUs (AMD EPYC, Intel Xeon).", "r²SCAN relaxation, 128 runs (175 atoms): 132 to 1,248 s each on 16 vCPUs (AMD EPYC, Intel Xeon).", "HSE06 single point, 4 runs (175 atoms): 655 to 1,782 s each on 16 vCPUs (AMD EPYC, Intel Xeon)."]}